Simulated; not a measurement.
{"formula": "AgGaSe2", "space_group": "I-42d", "property": "relaxed structure and ground state", "method": {"name": "r²SCAN+D3", "program": "dft", "in_general": "The crystal is relaxed with density functional theory in a plane-wave PAW code, using r²SCAN+D3, with spin. That is r²SCAN, a meta-GGA functional, with the D3(BJ) correction for dispersion forces. DFT starts from a learned potential's guess (PET-MAD or PET-OMat) where that lies near the starting structure, and from the starting structure too where the guess goes far. A few collinear magnetic orders are tried wherever a moment survives, and the relaxation keeps the starting symmetry unless such an order lowers it. All this is at 0 K, for perfectly ordered crystals, without zero-point energy, spin–orbit coupling or a Hubbard U. D3 adds an attraction between pairs of atoms, whose strength goes by their elements and their numbers of neighbours. It is used with Becke–Johnson damping and without its three-body term. D4 has one, but its pair terms differ too, since they depend on charges and have other fitted numbers. In the binding between layers, chains or molecules, that difference outweighed the triples in about half of 38 crystals that we compared. For some elements the pairs' strength can change abruptly with the number of neighbours, which put steps of up to 75 meV per atom in the energies of their measured crystals as we scaled the cells. Such steps turned up with Cr, Mn, Fe, Co, Ni, Ge, Mo, Tc, Ru, Pd, In, Sn, W, Re, Tl and Pb, though seldom with some of them."}, "structure": {"cell": {"a": 5.986, "c": 10.917}, "sites": [["Ag", "4a", 0, 0, 0], ["Ga", "4b", 0, 0, 0.5], ["Se", "8d", 0.2816, 0.25, 0.125]], "relaxed_in": "r²SCAN+D3", "starting_structure": "a measured one from the Crystallography Open Database", "before_relaxation": {"space_group": "I-42d", "cell": {"a": 5.973, "c": 10.88}, "sites": [["Ag", "4a", 0, 0, 0], ["Ga", "4b", 0, 0, 0.5], ["Se", "8d", 0.27, 0.25, 0.125]]}}, "values": {"volume_Å3_per_atom": 24.45, "density_g_per_cm3": 5.7, "formation_energy_eV_per_atom": -0.521, "band_gap_eV": 0.89, "least_direct_gap_eV": 0.89, "magnetic_order": "none"}, "measured": ["Measured at an unlisted temperature: a = 5.973 Å and c = 10.880 Å (Hahn et al., Zeitschrift für anorganische und allgemeine Chemie, 1953; COD 1509351). The relaxed volume is 0.8% larger. In the measured cell, the relaxed fractional coordinates put every atom within 0.07 Å of its measured place."], "notes_on_the_results": {"notes": ["Relaxed AgGaSe₂: space group I-42d, 8 atoms in the primitive cell, 24.45 Å³ per atom, 5.70 g/cm³", "Neighbours: Ag has 4 Se at 2.64 Å [AgSe₄ tetrahedron, angles 106 to 118°]. Ga has 4 Se at 2.41 Å [GaSe₄ tetrahedron]. Se has 2 Ga at 2.41 Å and 2 Ag at 2.64 Å.", "Formation energy: −0.521 eV per atom, from fcc Ag (space group Fm-3m), α-Ga (space group Cmce) and trigonal Se (space group P3_121).", "Magnetism: no moments survive from a start with parallel spins.", "Band gap (r²SCAN+D3): 0.89 eV, direct, at Γ."]}, "run_times": {"this_calculation": ["r²SCAN+D3 single point, 3 runs (8 atoms): from 11 s (200 k-points) to 36 s (75 k-points, spin-polarised) on 4 vCPUs (Intel Xeon), summing to 68 s.", "r²SCAN+D3 relaxation (8 atoms, 5×5×5 k-mesh, 4 steps): 28 s on 4 vCPUs (Intel Xeon).", "r²SCAN+D3 single point with band energies, 2 runs (8 atoms, 147 k-points): 18 s (bands at 3 k-points) and 41 s (bands at 70 k-points) on 4 vCPUs.", "s-dftd3, D3 dispersion energies at several volumes (8 atoms): 2 s on 4 vCPUs (AMD EPYC).", "Together these used 10 vCPU-minutes."]}}